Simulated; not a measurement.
{"material": "amorphous Zn₀.₆Y₀.₄O₁.₂ on monolayer WS₂", "family": "amorphous insulators on monolayer channels", "design": {"channel": "WS2", "host": "Zn", "guest": "Y", "share": 0.4, "nitrogen": 0}, "what": "one periodic stack of amorphous Zn₀.₆Y₀.₄O₁.₂ and monolayer WS₂, with two interfaces", "formula": "W12Y24Zn36H8O76S24", "method": "A stack is periodic, with one perfect trigonal prismatic sheet of 12 formula units between the two faces of a film of the insulator. The film was melted and quenched alone by the learned potential PET-MAD, with every mass set to 25 u, and four hydrogens on each face, which extra anions balance (two H₂O in an oxide). Restraints kept it within 21 Å, the anions apart, and each hydrogen on an anion near its face. That potential, with D3's dispersion, laid the sheet on the film and set the stack's height. Then r²SCAN+rVV10 relaxed its atoms for up to about eight steps at Γ, and r²SCAN at one other k-point lined up the sheet and the film's middle by the potentials at their atoms. The insulator's edges are medians over 6 cells of the glass alone, which PET-MAD quenched and r²SCAN relaxed. They are from PBE0 with 1/ε∞ of exact exchange, in one snapshot of PET-MAD's zero-point and 300 K vibrations. The sheet is cut from the 2H crystal, as r²SCAN+rVV10 relaxes that. Its edges are the free sheet's in HSE06, each moved as spin–orbit coupling moves r²SCAN's. The code is our DFT code, but for the crystal, the spin–orbit shifts and the glass's ε∞, which are VASP's.", "check_against_measurements": {"summary": "This method failed its check, against 20 barriers for holes by photoemission on MoS₂ and WS₂ of one or more layers. A change of insulator was 1.31 eV off (root mean square), where 0.5 was allowed and predicting no change gives 1.28. The values were 1.0 eV off, and the worst, one each of TiO₂ and ZnO, 2.5 eV. Three changes of channel on silica were 0.95 eV off, against 0.57. Six conduction edges by internal photoemission were from 0.4 eV too low to 1.4 eV too high. These figures are from before hydrogen was tethered to the anions in the melt. The channel's gap, which the barrier for electrons subtracts, is unchecked, as are the density, the permittivity and the bonds.", "properties": {}}, "caveats": ["The barriers rest on the dipoles of the film's faces, which the potential and the assumed amount of hydrogen set, and the standard errors leave that out. The potential feels no long-range field, and nothing keeps a film unpolarised. So a stack's barriers are for the film's middle, between faces whose own can differ by 2 eV. An insulator that is grown on a sheet may meet it quite differently, and its screening of the sheet's gap isn't included.", "A stack has a gap if r²SCAN gives it over 0.3 eV at its one k-point. The others are averaged in, and the mean is unsound if they are the majority.", "By our own rule, a cell is partly crystallised if its cations' strongest Bragg peak is over half a perfect crystal's. Glassy ones have 0.15 to 0.4 of it, and some lie between.", "The hybrid's gaps of these glasses can miss those of real films by about 2 eV either way. Silica's is 9.9 eV against a measured 8.9 (Afanas'ev and Stesmans, 2000).", "The quick quench leaves defects in some films, such as molecules of water, or silicon with under four anions."], "this_stack": {"electron_barrier_ev": 1.639, "hole_barrier_ev": 0.462, "r2scan_gap_at_one_k_point_ev": 1.509}, "mean_of_all_stacks": {"electron_barrier_ev": 1.341, "hole_barrier_ev": 0.764, "percent_with_a_gap": 100.0}, "partly_crystallised": false, "strongest_bragg_peak_of_the_cations": 0.184, "closest_pair_across_without_hydrogen": {"atoms": "S–O", "angstrom": 2.88}, "hydrogens_on_no_anion": 0, "oxygens_with_two_or_more_hydrogens": 0, "quench_ps": 15.3, "structure_from_learned_potential": {"lattice_angstrom": [[10.97, 0.0, 0.0], [-5.485, 9.5, 0.0], [0.0, 0.0, 26.267]], "sites_fractional": [["W", 0.1843, 0.6493, 0.0528], ["S", 0.8493, 0.3149, 0.9925], ["S", 0.8479, 0.3157, 0.1116], ["W", 0.3482, 0.9829, 0.0519], ["S", 0.0172, 0.6469, 0.9934], ["S", 0.0149, 0.6477, 0.11], ["W", 0.1818, 0.149, 0.0519], ["S", 0.8481, 0.816, 0.9927], ["S", 0.8501, 0.8168, 0.1105], ["W", 0.3502, 0.4827, 0.053], ["S", 0.0158, 0.1503, 0.9922], ["S", 0.0155, 0.1492, 0.1116], ["W", 0.5152, 0.8163, 0.0526], ["S", 0.1845, 0.4829, 0.9943], ["S", 0.1825, 0.4821, 0.1121], ["W", 0.5156, 0.3165, 0.0514], ["S", 0.1825, 0.9831, 0.9923], ["S", 0.1815, 0.9825, 0.1114], ["W", 0.6823, 0.649, 0.052], ["S", 0.3484, 0.317, 0.9921], ["S", 0.3492, 0.3151, 0.1117], ["W", 0.8496, 0.9838, 0.0517], ["S", 0.5156, 0.6502, 0.9937], ["S", 0.517, 0.6502, 0.1122], ["W", 0.6819, 0.1495, 0.0517], ["S", 0.348, 0.8152, 0.9933], ["S", 0.3488, 0.8174, 0.1122], ["W", 0.847, 0.4803, 0.0516], ["S", 0.5151, 0.1487, 0.9918], ["S", 0.5155, 0.1502, 0.1112], ["W", 0.0166, 0.8168, 0.0516], ["S", 0.6827, 0.4832, 0.9918], ["S", 0.6825, 0.4831, 0.1113], ["W", 0.0152, 0.3152, 0.0525], ["S", 0.6814, 0.9824, 0.9925], ["S", 0.683, 0.9836, 0.111], ["Zn", 0.0841, 0.0461, 0.2877], ["O", 0.3448, 0.9916, 0.2283], ["O", 0.494, 0.316, 0.7022], ["O", 0.7198, 0.8734, 0.7065], ["Y", 0.131, 0.6807, 0.8686], ["O", 0.3155, 0.5531, 0.4563], ["O", 0.3661, 0.027, 0.6612], ["Zn", 0.5997, 0.7151, 0.6618], ["O", 0.9652, 0.9842, 0.436], ["O", 0.1261, 0.8168, 0.8037], ["Y", 0.2531, 0.6024, 0.6383], ["O", 0.9463, 0.7112, 0.5203], ["O", 0.0732, 0.5582, 0.3867], ["Y", 0.3919, 0.0048, 0.479], ["O", 0.0145, 0.798, 0.8976], ["Zn", 0.0229, 0.1308, 0.7708], ["O", 0.8216, 0.2486, 0.3366], ["O", 0.4701, 0.0369, 0.7715], ["O", 0.9931, 0.7592, 0.4127], ["O", 0.4634, 0.0797, 0.5585], ["Y", 0.9202, 0.5614, 0.451], ["O", 0.2402, 0.793, 0.5929], ["O", 0.8903, 0.1858, 0.7567], ["Zn", 0.379, 0.7473, 0.4546], ["O", 0.5205, 0.1393, 0.3143], ["Zn", 0.0353, 0.8779, 0.4755], ["Zn", 0.5061, 0.7503, 0.5521], ["O", 0.4215, 0.3648, 0.4464], ["O", 0.7936, 0.1083, 0.4328], ["Y", 0.0685, 0.9633, 0.8426], ["Y", 0.4618, 0.0785, 0.8503], ["Zn", 0.1809, 0.4616, 0.5125], ["Zn", 0.7166, 0.46, 0.845], ["Y", 0.8812, 0.8339, 0.3654], ["O", 0.9249, 0.1152, 0.6415], ["Y", 0.9254, 0.637, 0.7638], ["O", 0.4034, 0.5516, 0.8817], ["O", 0.1694, 0.5633, 0.8068], ["Y", 0.1867, 0.1758, 0.4496], ["Zn", 0.4527, 0.9506, 0.2777], ["Y", 0.2541, 0.043, 0.592], ["Y", 0.3193, 0.3205, 0.8504], ["O", 0.3878, 0.5858, 0.3484], ["O", 0.0392, 0.5095, 0.5146], ["O", 0.9949, 0.7617, 0.214], ["Zn", 0.8801, 0.8112, 0.5674], ["O", 0.7163, 0.4991, 0.4182], ["O", 0.7515, 0.3644, 0.5075], ["O", 0.1523, 0.4171, 0.6932], ["Zn", 0.7075, 0.7645, 0.7745], ["Zn", 0.416, 0.2757, 0.2543], ["O", 0.0407, 0.8959, 0.6139], ["Zn", 0.2312, 0.3303, 0.3139], ["O", 0.6023, 0.3799, 0.2347], ["O", 0.5684, 0.1758, 0.4368], ["Zn", 0.9088, 0.4315, 0.5697], ["Zn", 0.7247, 0.0108, 0.6406], ["Y", 0.6648, 0.0137, 0.761], ["Zn", 0.2684, 0.6117, 0.2981], ["O", 0.0234, 0.5359, 0.63], ["Y", 0.5641, 0.5277, 0.3729], ["Y", 0.9499, 0.935, 0.6857], ["Y", 0.961, 0.3658, 0.8137], ["Y", 0.7144, 0.2741, 0.2653], ["O", 0.4294, 0.8773, 0.3957], ["O", 0.1334, 0.2806, 0.3862], ["O", 0.5294, 0.8842, 0.4979], ["O", 0.3008, 0.7413, 0.7049], ["O", 0.6238, 0.6816, 0.5187], ["Y", 0.2623, 0.9021, 0.7314], ["O", 0.0342, 0.7849, 0.7026], ["Y", 0.6268, 0.0815, 0.374], ["O", 0.875, 0.4893, 0.2739], ["O", 0.0908, 0.1935, 0.8386], ["Zn", 0.5892, 0.3552, 0.4649], ["O", 0.5184, 0.3814, 0.5549], ["Zn", 0.4402, 0.9406, 0.6138], ["O", 0.2776, 0.0453, 0.4071], ["O", 0.1499, 0.2727, 0.5208], ["Y", 0.2895, 0.3132, 0.692], ["Y", 0.3316, 0.5954, 0.7535], ["Zn", 0.1562, 0.8359, 0.256], ["O", 0.3669, 0.8482, 0.8747], ["O", 0.904, 0.5333, 0.8413], ["O", 0.1396, 0.1006, 0.7238], ["O", 0.5403, 0.7755, 0.7933], ["O", 0.5958, 0.9219, 0.309], ["O", 0.0816, 0.8851, 0.3165], ["Zn", 0.5408, 0.1776, 0.6945], ["O", 0.0357, 0.4433, 0.8958], ["O", 0.8909, 0.4343, 0.7437], ["O", 0.2705, 0.7814, 0.2976], ["Zn", 0.5422, 0.4177, 0.7633], ["O", 0.284, 0.1049, 0.8618], ["O", 0.5502, 0.8494, 0.6166], ["Zn", 0.0519, 0.7242, 0.6356], ["Zn", 0.0227, 0.1406, 0.5764], ["O", 0.2216, 0.7841, 0.4665], ["O", 0.4164, 0.3379, 0.3301], ["O", 0.7586, 0.8116, 0.2281], ["O", 0.6714, 0.1145, 0.6896], ["Zn", 0.5244, 0.7791, 0.3617], ["Zn", 0.7535, 0.2205, 0.4726], ["Zn", 0.613, 0.2689, 0.5718], ["O", 0.912, 0.0239, 0.3189], ["O", 0.4234, 0.5631, 0.6778], ["Y", 0.1941, 0.8151, 0.3771], ["O", 0.6641, 0.7663, 0.4043], ["O", 0.7367, 0.1043, 0.2265], ["Zn", 0.9375, 0.1755, 0.3675], ["O", 0.209, 0.0291, 0.508], ["O", 0.7684, 0.2934, 0.6107], ["O", 0.8767, 0.9743, 0.5422], ["Zn", 0.3993, 0.1737, 0.3598], ["Zn", 0.6379, 0.5636, 0.5772], ["O", 0.3383, 0.5524, 0.5655], ["O", 0.906, 0.9051, 0.782], ["O", 0.2213, 0.2049, 0.2566], ["O", 0.7463, 0.7024, 0.6234], ["O", 0.1302, 0.4252, 0.2954], ["Y", 0.7744, 0.6059, 0.2469], ["O", 0.3558, 0.4074, 0.7749], ["O", 0.7085, 0.5904, 0.7809], ["Zn", 0.3319, 0.3655, 0.5651], ["Zn", 0.7583, 0.9612, 0.2675], ["Y", 0.7485, 0.9082, 0.4745], ["O", 0.7056, 0.1442, 0.8421], ["O", 0.2273, 0.2199, 0.6138], ["O", 0.7293, 0.6519, 0.3195], ["Zn", 0.9778, 0.4512, 0.3242], ["Zn", 0.2049, 0.4852, 0.3929], ["Zn", 0.474, 0.5347, 0.4825], ["O", 0.534, 0.3266, 0.8382], ["Zn", 0.1319, 0.7151, 0.5326], ["Y", 0.9127, 0.317, 0.681], ["Zn", 0.4431, 0.736, 0.8574], ["H", 0.3578, 0.9841, 0.1925], ["H", 0.7293, 0.0809, 0.1908], ["H", 0.017, 0.7384, 0.1812], ["H", 0.8077, 0.8501, 0.1966], ["H", 0.967, 0.7825, 0.9296], ["H", 0.096, 0.4118, 0.9099], ["H", 0.7448, 0.1215, 0.871], ["H", 0.427, 0.5642, 0.9175]]}, "structure_after_r2scan": {"lattice_angstrom": [[10.97, 0.0, 0.0], [-5.485, 9.5, 0.0], [0.0, 0.0, 26.267]], "sites_fractional": [["W", 0.2038, 0.6233, 0.0538], ["S", 0.8697, 0.29, 0.993], ["S", 0.8696, 0.2915, 0.113], ["W", 0.369, 0.957, 0.0538], ["S", 0.0378, 0.6246, 0.9937], ["S", 0.0358, 0.6223, 0.1121], ["W", 0.203, 0.1239, 0.0539], ["S", 0.8671, 0.7901, 0.9951], ["S", 0.8702, 0.7914, 0.1132], ["W", 0.3693, 0.4565, 0.0551], ["S", 0.0363, 0.1237, 0.9938], ["S", 0.0361, 0.1242, 0.1137], ["W", 0.5358, 0.7908, 0.0547], ["S", 0.2044, 0.4566, 0.9948], ["S", 0.2016, 0.4563, 0.1142], ["W", 0.5361, 0.2909, 0.0538], ["S", 0.2032, 0.9575, 0.9939], ["S", 0.2016, 0.9565, 0.1134], ["W", 0.7027, 0.6236, 0.0545], ["S", 0.3693, 0.2914, 0.9942], ["S", 0.3697, 0.2892, 0.1143], ["W", 0.8689, 0.9578, 0.0538], ["S", 0.5363, 0.6241, 0.9957], ["S", 0.5364, 0.624, 0.1148], ["W", 0.703, 0.1244, 0.0534], ["S", 0.3703, 0.7903, 0.9944], ["S", 0.3686, 0.7905, 0.1142], ["W", 0.8692, 0.4564, 0.0526], ["S", 0.5353, 0.1238, 0.9936], ["S", 0.5365, 0.1245, 0.1134], ["W", 0.0363, 0.7909, 0.0535], ["S", 0.702, 0.4579, 0.9936], ["S", 0.7043, 0.4567, 0.1134], ["W", 0.0358, 0.2905, 0.0536], ["S", 0.7016, 0.9565, 0.994], ["S", 0.7032, 0.9584, 0.1136], ["Zn", 0.0811, 0.0615, 0.2886], ["O", 0.3435, 0.0066, 0.2284], ["O", 0.4818, 0.3163, 0.7016], ["O", 0.7135, 0.8691, 0.7116], ["Y", 0.1292, 0.6833, 0.8682], ["O", 0.3161, 0.5664, 0.4556], ["O", 0.352, 0.0287, 0.6604], ["Zn", 0.5902, 0.7381, 0.6604], ["O", 0.96, 0.9947, 0.4355], ["O", 0.1159, 0.8182, 0.804], ["Y", 0.2358, 0.599, 0.6371], ["O", 0.9417, 0.7212, 0.5183], ["O", 0.0718, 0.5697, 0.3851], ["Y", 0.3853, 0.0147, 0.4786], ["O", 0.0162, 0.7985, 0.9037], ["Zn", 0.0084, 0.1195, 0.7721], ["O", 0.8176, 0.2591, 0.3371], ["O", 0.4556, 0.0357, 0.7673], ["O", 0.9882, 0.7687, 0.4105], ["O", 0.451, 0.0817, 0.5586], ["Y", 0.9161, 0.5718, 0.4494], ["O", 0.2268, 0.7872, 0.5938], ["O", 0.8845, 0.187, 0.7569], ["Zn", 0.376, 0.7593, 0.4535], ["O", 0.5167, 0.1513, 0.3151], ["Zn", 0.0324, 0.8882, 0.4738], ["Zn", 0.5013, 0.7627, 0.5519], ["O", 0.4175, 0.3757, 0.4479], ["O", 0.791, 0.1209, 0.433], ["Y", 0.06, 0.9611, 0.8463], ["Y", 0.4506, 0.0772, 0.846], ["Zn", 0.1797, 0.474, 0.5112], ["Zn", 0.7098, 0.4496, 0.8411], ["Y", 0.8758, 0.8461, 0.365], ["O", 0.9172, 0.12, 0.6412], ["Y", 0.9211, 0.6345, 0.7648], ["O", 0.3895, 0.5476, 0.8838], ["O", 0.1708, 0.5672, 0.8082], ["Y", 0.1823, 0.1875, 0.4496], ["Zn", 0.4472, 0.9616, 0.279], ["Y", 0.2451, 0.0505, 0.5911], ["Y", 0.3136, 0.3245, 0.8473], ["O", 0.3816, 0.5962, 0.3468], ["O", 0.0346, 0.5174, 0.5122], ["O", 0.9976, 0.7463, 0.2106], ["Zn", 0.8744, 0.8215, 0.5647], ["O", 0.7117, 0.5108, 0.4176], ["O", 0.7465, 0.3771, 0.5081], ["O", 0.1431, 0.417, 0.6926], ["Zn", 0.7001, 0.7641, 0.777], ["Zn", 0.4159, 0.2906, 0.256], ["O", 0.0334, 0.897, 0.6124], ["Zn", 0.2281, 0.3446, 0.3135], ["O", 0.6014, 0.3942, 0.2343], ["O", 0.5651, 0.1862, 0.4379], ["Zn", 0.9015, 0.425, 0.5664], ["Zn", 0.7223, 0.0618, 0.6224], ["Y", 0.6603, 0.0149, 0.7576], ["Zn", 0.2618, 0.6223, 0.2968], ["O", 0.9975, 0.5266, 0.629], ["Y", 0.5588, 0.5408, 0.3737], ["Y", 0.9297, 0.9337, 0.6802], ["Y", 0.9655, 0.3638, 0.816], ["Y", 0.7098, 0.2842, 0.2667], ["O", 0.424, 0.8889, 0.3944], ["O", 0.1318, 0.2946, 0.3853], ["O", 0.5261, 0.8967, 0.4967], ["O", 0.2775, 0.7392, 0.7031], ["O", 0.6203, 0.6926, 0.5195], ["Y", 0.2415, 0.9051, 0.7289], ["O", 0.0119, 0.7799, 0.7021], ["Y", 0.6232, 0.0922, 0.3749], ["O", 0.8708, 0.4978, 0.2747], ["O", 0.0863, 0.2091, 0.8374], ["Zn", 0.5858, 0.3665, 0.4645], ["O", 0.5169, 0.3903, 0.56], ["Zn", 0.4236, 0.9385, 0.6147], ["O", 0.2704, 0.0549, 0.4064], ["O", 0.1484, 0.2849, 0.5207], ["Y", 0.2742, 0.3088, 0.6929], ["Y", 0.3277, 0.6038, 0.7506], ["Zn", 0.1545, 0.8535, 0.2545], ["O", 0.3592, 0.8502, 0.8762], ["O", 0.8986, 0.5296, 0.8448], ["O", 0.1256, 0.0914, 0.7229], ["O", 0.5278, 0.7747, 0.7934], ["O", 0.5943, 0.9348, 0.3077], ["O", 0.0743, 0.8951, 0.314], ["Zn", 0.523, 0.1711, 0.6987], ["O", 0.0579, 0.4561, 0.8995], ["O", 0.8927, 0.4347, 0.7472], ["O", 0.2661, 0.793, 0.2966], ["Zn", 0.5377, 0.4264, 0.7603], ["O", 0.2751, 0.1082, 0.8621], ["O", 0.5554, 0.873, 0.6143], ["Zn", 0.0358, 0.7214, 0.6346], ["Zn", 0.0189, 0.1537, 0.576], ["O", 0.2165, 0.7942, 0.4657], ["O", 0.4136, 0.3508, 0.3302], ["O", 0.7836, 0.8371, 0.2293], ["O", 0.6677, 0.126, 0.6888], ["Zn", 0.5177, 0.7899, 0.3602], ["Zn", 0.7463, 0.2279, 0.4749], ["Zn", 0.6063, 0.2696, 0.57], ["O", 0.9103, 0.0391, 0.3204], ["O", 0.4144, 0.5756, 0.6748], ["Y", 0.1892, 0.8256, 0.3759], ["O", 0.6589, 0.779, 0.4032], ["O", 0.7395, 0.1205, 0.2261], ["Zn", 0.9333, 0.1871, 0.3702], ["O", 0.2035, 0.0407, 0.5074], ["O", 0.7633, 0.2532, 0.5982], ["O", 0.8703, 0.9871, 0.542], ["Zn", 0.3941, 0.1859, 0.3602], ["Zn", 0.6315, 0.5757, 0.5798], ["O", 0.3352, 0.5631, 0.5648], ["O", 0.8905, 0.9124, 0.7937], ["O", 0.2202, 0.2176, 0.2563], ["O", 0.7419, 0.7216, 0.6234], ["O", 0.127, 0.4356, 0.2897], ["Y", 0.7758, 0.6178, 0.2488], ["O", 0.3511, 0.4147, 0.7727], ["O", 0.7052, 0.59, 0.7826], ["Zn", 0.3289, 0.3749, 0.5664], ["Zn", 0.7603, 0.9783, 0.2679], ["Y", 0.7433, 0.9184, 0.4743], ["O", 0.6895, 0.136, 0.8405], ["O", 0.2186, 0.2261, 0.6135], ["O", 0.7225, 0.6622, 0.3195], ["Zn", 0.9771, 0.4584, 0.3235], ["Zn", 0.2042, 0.4987, 0.3935], ["Zn", 0.4697, 0.5444, 0.4844], ["O", 0.5255, 0.3222, 0.8358], ["Zn", 0.1252, 0.7218, 0.5316], ["Y", 0.9074, 0.3157, 0.6832], ["Zn", 0.4288, 0.7317, 0.8564], ["H", 0.3578, 0.0013, 0.1925], ["H", 0.763, 0.1183, 0.191], ["H", 0.0139, 0.6766, 0.1944], ["H", 0.8404, 0.8803, 0.1996], ["H", 0.921, 0.7272, 0.9109], ["H", 0.1414, 0.4479, 0.9016], ["H", 0.7239, 0.1039, 0.8683], ["H", 0.4336, 0.5636, 0.9167]]}, "definitions": "The barrier for holes is the channel's valence edge less the insulator's, and that for electrons is the insulator's conduction edge less the channel's. By our own rule, the glass's valence edge passes over one filled level for every 20 anions, which in oxides usually puts it 0.2 to 0.7 eV under the highest, and with nitrogen can put it further. Its conduction edge passes over up to as many empty levels that are spread over fewer than ten atoms.", "run_times": ["r²SCAN and HSE06 on the channel in our DFT code, 2 runs (3 to 12 atoms): 22 to 28 s each on 16 vCPUs (AMD EPYC, Intel Xeon).", "melt, quench and vibrations of the glass with PET-MAD, 6 runs (121 atoms): 2,053 to 3,051 s each on 4 vCPUs (AMD EPYC).", "r²SCAN relaxation of the glass in our DFT code, 6 runs (121 atoms): 161 to 612 s each on 16 vCPUs (AMD EPYC).", "levels of the glass in our DFT code, once with HSE06 and twice with dielectric-dependent PBE0, 6 runs (121 atoms): 383 to 697 s each on 16 vCPUs (AMD EPYC, Intel Xeon).", "melt and quench of the film with PET-MAD, 16 runs (144 atoms): 1,755 to 3,097 s each on 4 vCPUs (AMD EPYC, Intel Xeon).", "relaxation of the sheet on the film with PET-MAD and D3, 16 runs (180 atoms): 437 to 647 s each on 4 vCPUs (AMD EPYC, Intel Xeon).", "r²SCAN+rVV10 relaxation of the stack in our DFT code, 16 runs (180 atoms): 72 to 144 s each on 16 vCPUs (AMD EPYC, Intel Xeon)."]}